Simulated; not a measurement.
{"step": "CH2* → CH* + H*", "face": "TiN(100)", "about": "Part of a network of reactions for the thermal atomic layer deposition of TiN on itself. The slab was cut from the crystal at rev-vdW-DF2's lattice (a = 4.230 Å), and is 6.4 Å thick, with its lowest 50% of atoms held and N and Ti outermost. In rev-vdW-DF2 it had the lowest surface energy of 6 endings with the film's own formula, of 6 low-index faces that aren't polar, each in its smallest cell. In rev-vdW-DF2's tests of this slab with Cl, CO and an adatom, a finer k-mesh than the energies' moved an energy of adsorption by up to 0.03 eV (1.4%), a wider cell (where the site was the same) by 0.010 eV (0.5%), and more held layers by 0.12 eV (6.2%), where the percentages are of those energies' mean size. Its low work function can bring the program's warning of density in the vacuum, but 7.5 Å more vacuum moved the energies of NH₃, NH₂ and Br by under 0.001 eV (0.1% of their binding). Vibrations are taken on a rigid slab, so by the reduced mass the stretch of a bond to one of its N, other than H's, can be a quarter or more too low.", "method": "Plane-wave PAW DFT in our DFT code. rev-vdW-DF2 made the structures and vibrations, from starts that learned potentials proposed, and r²SCAN+rVV10, optB88-vdW and RPBE are single points on those structures. optB88-vdW is close kin to rev-vdW-DF2, so their agreement shows little, and RPBE has no dispersion, so it binds large fragments too weakly. A star marks what is adsorbed. Each fragment is alone in its cell on a clean face, where a film that grows is crowded and rough. Energies are electronic, with no zero-point energy unless they say so. The slab is Ti48N48, with its lowest 48 atoms held, in a cell of 1.07 nm² by 22.5 Å, with a dipole correction. Its k-mesh is 2×2 shifted for structures and 3×3 for energies, which are extrapolated from a Gaussian smearing of 0.2 eV. Each energy had a search for lower electronic states. rev-vdW-DF2's also tested for a magnet, and the other methods have spin only where it found one. Wavenumbers are with the slab held still, so by the reduced mass the stretch of a bond to one of its atoms is too low, by up to about half where that atom is much the lighter. Reactants and products are each at their lowest found, and apart, from runs that aren't among those timed here. Atoms count as bonded within 1.22 times the sum of their covalent radii plus 0.1 Å, and hollows of different stacking aren't told apart.", "search": "The learned potential PET-MAD began 18 scans and 40 guesses with the bonds half made, and refined the lowest, which it also tried at 24 other places. Another learned potential climbed from 32 copies of the lowest tops. DFT tried 2 of the lowest paths, and a lower one may exist. Moves between sites and conformers are taken to be faster than the step. One calculator jumped between all these structures, which is the likely cause of any warning on its trajectory's energy.", "known_errors": ["Against 15 barriers of small molecules on Ru, Rh, Ir and NiAl, derived from measurements (three are those of functionals that match molecular beams, one of them RPBE), the mean absolute error was 0.41 eV (46% of the mean size) in rev-vdW-DF2, 0.50 (55%) in r²SCAN+rVV10, 0.35 (39%) in optB88-vdW and 0.16 (18%) in RPBE. On average rev-vdW-DF2 put the 7 from the gas 0.56 eV (77%) too low, the 5 splittings on the surface 0.29 eV (31%) too low and the 3 recombinations 0.28 eV (22%) too high. In rev-vdW-DF2, 29 differences between them of over 0.2 eV (0.87 on average) were 58% off, and 86% had the right sign. So rev-vdW-DF2 missed our pass mark (0.2 eV and 25%, with differences under 50% off and 85% right in sign). RPBE met it. Trends between faces are barely tested. No measured case had a halogen, a precursor or a large ligand, or was on Mo or a silicide.", "A random 162 steps were searched again on PET-MAD alone, about three times as hard and from another seed. In rev-vdW-DF2 its top was over 0.1 eV lower (about 14% of a typical barrier) in 24, and that much higher in 11. Only 10 of the lower ones were converged saddles that lead to the products, and those were at most 0.5 eV lower.", "As a test of the program alone, VASP made r²SCAN+rVV10 single points on the same structures for 1099 steps of smaller fragments without spin. Its barriers differed from our DFT code's by a mean 0.004 eV (0.6% of their mean size), and by at most 0.03."], "outcome": "The top is a saddle that was converged on DFT's forces, with a negative curvature along its mode. DFT relaxations from its two sides gave the structures before and after it. Those could stop at 0.05 eV/Å, so either may be a shelf and no true minimum.", "top_above_the_reactants_eV": {"rev-vdW-DF2": 1.05, "r²SCAN+rVV10": 1.05, "optB88-vdW": 1.03, "RPBE": 1.11, "range": "0.08 eV, 8% of their mean size (0.02 eV without RPBE)"}, "reaction_energy_eV": {"rev-vdW-DF2": 0.75, "r²SCAN+rVV10": 0.61, "optB88-vdW": 0.68, "RPBE": 0.76, "range": "0.15 eV, 21% of their mean size (0.14 eV without RPBE)", "signs": "agree"}, "rates": {"about": "By transition-state theory, at kT/h over the highest in free energy of the top and the two sides, with no tunnelling, diffusion or count of equivalent paths. Where two fragments meet, a constant is per site, and is to be multiplied by both coverages. The adsorbate's atoms vibrate harmonically on a rigid slab, with imaginary modes and those under 50 cm⁻¹ raised to that, which understates the entropy of what is loosely bound.", "°C": [200, 300, 400], "forward": {"rev-vdW-DF2_zero_point_change_to_the_top_eV": -0.14, "rev-vdW-DF2_prefactor_over_the_top_at_300_°C_per_s": "3.7e+12", "log10_rate_constant_per_s": {"rev-vdW-DF2": [2.9, 4.6, 5.8], "r²SCAN+rVV10": [2.8, 4.6, 5.8], "optB88-vdW": [3.0, 4.7, 6.0], "RPBE": [2.3, 4.1, 5.4], "range": [0.7, 0.6, 0.6], "range_without_RPBE": [0.2, 0.1, 0.2]}}, "backward": {"rev-vdW-DF2_zero_point_change_to_the_top_eV": 0.0, "rev-vdW-DF2_prefactor_over_the_top_at_300_°C_per_s": "6.5e+12", "log10_rate_constant_per_s": {"rev-vdW-DF2": [9.6, 10.2, 10.6], "r²SCAN+rVV10": [8.1, 9.0, 9.6], "optB88-vdW": [9.1, 9.8, 10.2], "RPBE": [9.1, 9.8, 10.3], "range": [1.5, 1.2, 1.0], "range_without_RPBE": [1.5, 1.2, 1.0]}}}, "in_rev-vdW-DF2": {"apart": {"CH2*": "C to 1 N and 1 Ti", "CH*": "C to 1 N and 2 Ti", "H*": "H to 1 Ti"}, "along_the_path": {"before": {"eV_against_the_top_on_the_structures_mesh": -1.07, "parting_C1–H2_Å": 1.12, "bonded": "C to 1 N and 2 Ti"}, "top": {"eV_against_the_top_on_the_structures_mesh": 0.0, "parting_C1–H2_Å": 1.98, "bonded": "C to 1 N and 2 Ti; H to 1 Ti"}, "after": {"eV_against_the_top_on_the_structures_mesh": -0.16, "parting_C1–H2_Å": 2.92, "bonded": "C to 1 N and 2 Ti; H to 1 Ti"}}, "at_the_top": {"bonds_to_the_slab_Å": {"C1–N(s)": [1.39], "C1–Ti(s)": [2.11, 2.35], "H2–Ti(s)": [1.79]}, "own_bonds_Å": {"C1–H3": 1.1}, "bader_charge_e": -0.39, "bader_charges_e": {"C1": -0.05, "H2": -0.37, "H3": 0.03}, "work_function_eV": {"clean": 3.17, "with_it": 3.54}, "d_band_centre_of_the_bonded_atoms_when_clean_eV": 0.79, "largest_move_of_a_slab_atom_Å": 0.18, "wavenumbers_cm-1": "509i 277 411 461 775 826 1056 1451 2972", "structure_Å": "C1 0.00 0.00 1.24; H2 -1.90 0.02 1.81; H3 0.19 0.57 2.16; Ti(s) -2.00 0.10 0.02; Ti(s) 0.50 -1.60 -0.04; N(s) 0.10 0.64 0.01"}}, "run_times": ["a search for a fragment's poses with the learned potential PET-MAD (99 atoms): 92 s on 16 vCPUs (Intel Xeon).", "a search for a step's saddles with the learned potential PET-MAD (99 atoms): 682 s on 16 vCPUs (AMD EPYC).", "rev-vdW-DF2 search for a saddle and its ends in our DFT code, with the learned potential PET-MAD choosing the steps (99 atoms): 434 s on 16 vCPUs (AMD EPYC).", "rev-vdW-DF2 relaxation of a slab in our DFT code (96 atoms): 72 s on 16 vCPUs (Intel Xeon).", "rev-vdW-DF2 single point on a slab in our DFT code, with a search for lower electronic states, 3 runs (96 to 99 atoms): 50 to 317 s each on 16 vCPUs (AMD EPYC, Intel Xeon).", "r²SCAN+rVV10 single point on a slab in our DFT code, with a search for lower electronic states, 2 runs (96 to 99 atoms): 131 to 288 s each on 16 vCPUs (AMD EPYC, Intel Xeon).", "optB88-vdW single point on a slab in our DFT code, with a search for lower electronic states, 2 runs (96 to 99 atoms): 105 to 116 s each on 16 vCPUs (Intel Xeon).", "RPBE single point on a slab in our DFT code, with a search for lower electronic states, 2 runs (96 to 99 atoms): 47 to 52 s each on 16 vCPUs (AMD EPYC, Intel Xeon).", "searches for saddles and their ends with a learned potential, and not DFT (99 atoms): 22 s on one shared H100.", "rev-vdW-DF2 force constants of an adsorbate by finite differences in our DFT code (99 atoms): 232 s on 16 vCPUs (AMD EPYC)."]}